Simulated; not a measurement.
{"material": "amorphous Ga₁O₁.₂₉N₀.₁₄ on monolayer WS₂", "family": "amorphous insulators on monolayer channels", "design": {"channel": "WS2", "host": "Ga", "guest": null, "share": 0.3, "nitrogen": 0.1}, "what": "one periodic stack of amorphous Ga₁O₁.₂₉N₀.₁₄ and monolayer WS₂, with two interfaces", "formula": "Ga57W12H8N9O76S24", "method": "A stack is periodic, with one perfect trigonal prismatic sheet of 12 formula units between the two faces of a film of the insulator. The film was melted and quenched alone by the learned potential PET-MAD, with every mass set to 25 u, and four hydrogens on each face, which extra anions balance (two H₂O in an oxide). Restraints kept it within 21 Å, the anions apart, and each hydrogen on an anion near its face. That potential, with D3's dispersion, laid the sheet on the film and set the stack's height. Then r²SCAN+rVV10 relaxed its atoms for up to about eight steps at Γ, and r²SCAN at one other k-point lined up the sheet and the film's middle by the potentials at their atoms. The insulator's edges are medians over 6 cells of the glass alone, which PET-MAD quenched and r²SCAN relaxed. They are from PBE0 with 1/ε∞ of exact exchange, in one snapshot of PET-MAD's zero-point and 300 K vibrations. The sheet is cut from the 2H crystal, as r²SCAN+rVV10 relaxes that. Its edges are the free sheet's in HSE06, each moved as spin–orbit coupling moves r²SCAN's. The code is our DFT code, but for the crystal, the spin–orbit shifts and the glass's ε∞, which are VASP's.", "check_against_measurements": {"summary": "This method failed its check, against 20 barriers for holes by photoemission on MoS₂ and WS₂ of one or more layers. A change of insulator was 1.31 eV off (root mean square), where 0.5 was allowed and predicting no change gives 1.28. The values were 1.0 eV off, and the worst, one each of TiO₂ and ZnO, 2.5 eV. Three changes of channel on silica were 0.95 eV off, against 0.57. Six conduction edges by internal photoemission were from 0.4 eV too low to 1.4 eV too high. These figures are from before hydrogen was tethered to the anions in the melt. The channel's gap, which the barrier for electrons subtracts, is unchecked, as are the density, the permittivity and the bonds.", "properties": {}}, "caveats": ["The barriers rest on the dipoles of the film's faces, which the potential and the assumed amount of hydrogen set, and the standard errors leave that out. The potential feels no long-range field, and nothing keeps a film unpolarised. So a stack's barriers are for the film's middle, between faces whose own can differ by 2 eV. An insulator that is grown on a sheet may meet it quite differently, and its screening of the sheet's gap isn't included.", "A stack has a gap if r²SCAN gives it over 0.3 eV at its one k-point. The others are averaged in, and the mean is unsound if they are the majority.", "By our own rule, a cell is partly crystallised if its cations' strongest Bragg peak is over half a perfect crystal's. Glassy ones have 0.15 to 0.4 of it, and some lie between.", "The hybrid's gaps of these glasses can miss those of real films by about 2 eV either way. Silica's is 9.9 eV against a measured 8.9 (Afanas'ev and Stesmans, 2000).", "The quick quench leaves defects in some films, such as molecules of water, or silicon with under four anions."], "this_stack": {"electron_barrier_ev": 0.492, "hole_barrier_ev": 1.711, "r2scan_gap_at_one_k_point_ev": 2.324}, "mean_of_all_stacks": {"electron_barrier_ev": -0.213, "hole_barrier_ev": 2.412, "percent_with_a_gap": 93.75}, "partly_crystallised": false, "strongest_bragg_peak_of_the_cations": 0.296, "closest_pair_across_without_hydrogen": {"atoms": "S–O", "angstrom": 2.71}, "hydrogens_on_no_anion": 0, "oxygens_with_two_or_more_hydrogens": 0, "quench_ps": 15.3, "structure_from_learned_potential": {"lattice_angstrom": [[10.97, 0.0, 0.0], [-5.485, 9.5, 0.0], [0.0, 0.0, 25.549]], "sites_fractional": [["W", 0.1477, 0.6757, 0.0633], ["S", 0.8158, 0.343, 0.0019], ["S", 0.8152, 0.3426, 0.1242], ["W", 0.3144, 0.0092, 0.0637], ["S", 0.9821, 0.6756, 0.0017], ["S", 0.9816, 0.676, 0.1244], ["W", 0.1486, 0.1757, 0.0631], ["S", 0.8155, 0.8418, 0.0013], ["S", 0.8149, 0.8426, 0.124], ["W", 0.3142, 0.5083, 0.0629], ["S", 0.9832, 0.1767, 0.0015], ["S", 0.9818, 0.1757, 0.1239], ["W", 0.4807, 0.8431, 0.0622], ["S", 0.149, 0.5099, 0.0017], ["S", 0.1488, 0.5093, 0.1242], ["W", 0.4825, 0.3427, 0.0635], ["S", 0.1488, 0.0093, 0.002], ["S", 0.1478, 0.0096, 0.1246], ["W", 0.6501, 0.6755, 0.0628], ["S", 0.3161, 0.3426, 0.0021], ["S", 0.3156, 0.3433, 0.1242], ["W", 0.8161, 0.0088, 0.0624], ["S", 0.482, 0.674, 0.0023], ["S", 0.4821, 0.6781, 0.1218], ["W", 0.6488, 0.1767, 0.0629], ["S", 0.3127, 0.8428, 0.0025], ["S", 0.3155, 0.8423, 0.1244], ["W", 0.8154, 0.5092, 0.0631], ["S", 0.4807, 0.1756, 0.0025], ["S", 0.4826, 0.1763, 0.1245], ["W", 0.9817, 0.8422, 0.063], ["S", 0.6485, 0.5082, 0.0018], ["S", 0.6489, 0.5097, 0.1245], ["W", 0.982, 0.3426, 0.0629], ["S", 0.6478, 0.0093, 0.0019], ["S", 0.6483, 0.0089, 0.1235], ["Ga", 0.1758, 0.8123, 0.3332], ["O", 0.7663, 0.1755, 0.5674], ["Ga", 0.1102, 0.3754, 0.7243], ["N", 0.7028, 0.7584, 0.8116], ["O", 0.3848, 0.2357, 0.3532], ["Ga", 0.069, 0.9592, 0.756], ["O", 0.454, 0.8007, 0.9136], ["O", 0.1783, 0.7522, 0.4924], ["O", 0.0201, 0.9628, 0.6887], ["Ga", 0.547, 0.7239, 0.7719], ["O", 0.4971, 0.3515, 0.7402], ["Ga", 0.9762, 0.6212, 0.7353], ["O", 0.9173, 0.2061, 0.7121], ["O", 0.5528, 0.2451, 0.2551], ["N", 0.2303, 0.9118, 0.6062], ["O", 0.685, 0.2655, 0.477], ["O", 0.7473, 0.113, 0.2821], ["Ga", 0.9389, 0.8616, 0.3047], ["O", 0.7064, 0.7536, 0.529], ["Ga", 0.4777, 0.8092, 0.481], ["Ga", 0.5723, 0.9819, 0.9015], ["O", 0.229, 0.6264, 0.583], ["O", 0.7933, 0.9621, 0.6404], ["O", 0.4819, 0.5693, 0.2259], ["Ga", 0.5769, 0.5898, 0.4897], ["Ga", 0.1661, 0.2639, 0.3243], ["O", 0.4093, 0.3903, 0.4538], ["O", 0.0078, 0.3482, 0.6173], ["O", 0.3773, 0.6671, 0.7989], ["O", 0.6448, 0.9813, 0.4737], ["Ga", 0.4562, 0.2691, 0.4968], ["O", 0.3879, 0.2057, 0.6479], ["O", 0.1882, 0.515, 0.4305], ["Ga", 0.498, 0.2122, 0.7044], ["Ga", 0.6135, 0.0952, 0.5203], ["Ga", 0.3058, 0.6078, 0.3716], ["Ga", 0.1496, 0.2064, 0.8183], ["Ga", 0.2918, 0.5082, 0.5524], ["O", 0.9954, 0.6161, 0.6621], ["Ga", 0.9726, 0.1065, 0.6655], ["O", 0.8751, 0.7451, 0.369], ["Ga", 0.3541, 0.7502, 0.8537], ["O", 0.4601, 0.2183, 0.8629], ["N", 0.0347, 0.783, 0.7781], ["Ga", 0.8253, 0.5909, 0.4087], ["O", 0.0244, 0.313, 0.3202], ["Ga", 0.4946, 0.4318, 0.3863], ["Ga", 0.3649, 0.092, 0.5908], ["O", 0.605, 0.6378, 0.417], ["O", 0.566, 0.0684, 0.6523], ["O", 0.4341, 0.6329, 0.5072], ["O", 0.4057, 0.7831, 0.4141], ["Ga", 0.9983, 0.4567, 0.3458], ["O", 0.8693, 0.922, 0.4326], ["O", 0.0936, 0.1119, 0.6041], ["O", 0.1324, 0.1706, 0.4406], ["O", 0.6878, 0.603, 0.6482], ["O", 0.7831, 0.5679, 0.7503], ["Ga", 0.8177, 0.6801, 0.809], ["O", 0.3729, 0.9319, 0.3297], ["N", 0.1754, 0.9297, 0.3923], ["Ga", 0.3816, 0.077, 0.3803], ["O", 0.5375, 0.187, 0.5608], ["Ga", 0.1177, 0.1454, 0.5212], ["O", 0.2264, 0.5503, 0.6873], ["Ga", 0.095, 0.5308, 0.6352], ["O", 0.4416, 0.9047, 0.5332], ["O", 0.4261, 0.0613, 0.7506], ["Ga", 0.9648, 0.2907, 0.547], ["Ga", 0.8947, 0.7955, 0.517], ["Ga", 0.8661, 0.1197, 0.342], ["Ga", 0.0712, 0.9239, 0.6215], ["O", 0.6955, 0.9465, 0.3662], ["O", 0.8904, 0.6671, 0.8714], ["O", 0.6373, 0.1755, 0.9027], ["O", 0.8071, 0.366, 0.3338], ["O", 0.194, 0.1974, 0.8863], ["Ga", 0.6574, 0.2171, 0.301], ["O", 0.5077, 0.6005, 0.7188], ["Ga", 0.556, 0.015, 0.7717], ["O", 0.1611, 0.2563, 0.6913], ["O", 0.9541, 0.4441, 0.5135], ["Ga", 0.6188, 0.5153, 0.712], ["N", 0.0088, 0.0612, 0.3329], ["Ga", 0.2642, 0.2702, 0.6327], ["O", 0.0744, 0.9484, 0.5026], ["N", 0.2748, 0.2901, 0.2601], ["Ga", 0.7753, 0.4407, 0.5155], ["Ga", 0.8324, 0.0608, 0.4568], ["Ga", 0.4053, 0.5995, 0.6621], ["O", 0.8622, 0.6315, 0.481], ["O", 0.7023, 0.3162, 0.6862], ["N", 0.1599, 0.3475, 0.5197], ["O", 0.3901, 0.0937, 0.4579], ["O", 0.2145, 0.9372, 0.871], ["O", 0.4547, 0.9549, 0.8349], ["Ga", 0.208, 0.924, 0.4649], ["O", 0.1591, 0.6486, 0.8559], ["O", 0.4577, 0.7111, 0.3245], ["N", 0.9906, 0.4631, 0.756], ["Ga", 0.7304, 0.2843, 0.4061], ["O", 0.7465, 0.7964, 0.2978], ["O", 0.5815, 0.1338, 0.3678], ["Ga", 0.0705, 0.4685, 0.8232], ["Ga", 0.7345, 0.8002, 0.3812], ["O", 0.5963, 0.8994, 0.735], ["O", 0.3608, 0.4591, 0.6118], ["O", 0.6611, 0.4216, 0.4043], ["O", 0.9773, 0.041, 0.7997], ["Ga", 0.8232, 0.2989, 0.7326], ["Ga", 0.7238, 0.777, 0.607], ["Ga", 0.7888, 0.2223, 0.8573], ["O", 0.9591, 0.3529, 0.8742], ["O", 0.3064, 0.1947, 0.5444], ["Ga", 0.0741, 0.5679, 0.4655], ["O", 0.9274, 0.1086, 0.5186], ["O", 0.2933, 0.4204, 0.3674], ["Ga", 0.8072, 0.9402, 0.829], ["O", 0.7143, 0.1884, 0.7894], ["O", 0.1583, 0.3675, 0.7955], ["N", 0.9051, 0.7813, 0.5917], ["Ga", 0.2622, 0.801, 0.5613], ["Ga", 0.4521, 0.3126, 0.2856], ["O", 0.7847, 0.4348, 0.5888], ["O", 0.2299, 0.1134, 0.7842], ["O", 0.5394, 0.7613, 0.6278], ["O", 0.0687, 0.8232, 0.281], ["O", 0.603, 0.4476, 0.5176], ["O", 0.1619, 0.6298, 0.3351], ["Ga", 0.8439, 0.6016, 0.6215], ["O", 0.9521, 0.5224, 0.4082], ["Ga", 0.2223, 0.3656, 0.4469], ["Ga", 0.6204, 0.9398, 0.6603], ["O", 0.7515, 0.0344, 0.8714], ["O", 0.5495, 0.4907, 0.3163], ["Ga", 0.0537, 0.0095, 0.4003], ["Ga", 0.6914, 0.2445, 0.6159], ["Ga", 0.5649, 0.652, 0.2868], ["O", 0.8583, 0.2022, 0.4078], ["Ga", 0.071, 0.7557, 0.8496], ["Ga", 0.5094, 0.8932, 0.3556], ["Ga", 0.3545, 0.0709, 0.8185], ["H", 0.475, 0.6321, 0.2013], ["H", 0.8055, 0.1537, 0.2516], ["H", 0.2231, 0.2095, 0.2344], ["H", 0.3025, 0.3824, 0.2409], ["H", 0.1826, 0.9924, 0.8905], ["H", 0.3989, 0.2434, 0.8815], ["H", 0.1607, 0.2407, 0.9111], ["H", 0.5606, 0.2006, 0.8891]]}, "structure_after_r2scan": {"lattice_angstrom": [[10.97, 0.0, 0.0], [-5.485, 9.5, 0.0], [0.0, 0.0, 25.549]], "sites_fractional": [["W", 0.1203, 0.6857, 0.0669], ["S", 0.7881, 0.3533, 0.0052], ["S", 0.7869, 0.3519, 0.1283], ["W", 0.287, 0.0188, 0.0668], ["S", 0.954, 0.6856, 0.0053], ["S", 0.9538, 0.6853, 0.1284], ["W", 0.1202, 0.1851, 0.0666], ["S", 0.787, 0.851, 0.0053], ["S", 0.7871, 0.8521, 0.1285], ["W", 0.2864, 0.5186, 0.067], ["S", 0.954, 0.1856, 0.0051], ["S", 0.9535, 0.1852, 0.1282], ["W", 0.4525, 0.8518, 0.0661], ["S", 0.1204, 0.519, 0.0052], ["S", 0.1199, 0.5188, 0.1284], ["W", 0.4543, 0.3523, 0.0667], ["S", 0.12, 0.018, 0.0053], ["S", 0.1206, 0.0189, 0.1284], ["W", 0.6206, 0.6849, 0.0672], ["S", 0.2871, 0.3525, 0.0055], ["S", 0.2872, 0.3521, 0.1279], ["W", 0.7878, 0.0183, 0.0666], ["S", 0.4536, 0.6831, 0.0061], ["S", 0.4533, 0.6877, 0.1271], ["W", 0.6209, 0.1867, 0.0664], ["S", 0.2859, 0.852, 0.0051], ["S", 0.2873, 0.8524, 0.1282], ["W", 0.7875, 0.5188, 0.0668], ["S", 0.4535, 0.1854, 0.0051], ["S", 0.4541, 0.1856, 0.1281], ["W", 0.9536, 0.8518, 0.067], ["S", 0.6209, 0.519, 0.0053], ["S", 0.6209, 0.5183, 0.1284], ["W", 0.9536, 0.3522, 0.0667], ["S", 0.6206, 0.0185, 0.0057], ["S", 0.6202, 0.0189, 0.1276], ["Ga", 0.1841, 0.8073, 0.3332], ["O", 0.7743, 0.1743, 0.5661], ["Ga", 0.1154, 0.3735, 0.7231], ["N", 0.71, 0.7607, 0.81], ["O", 0.395, 0.2315, 0.353], ["Ga", 0.0742, 0.9597, 0.7547], ["O", 0.4505, 0.8094, 0.9153], ["O", 0.1869, 0.7486, 0.4917], ["O", 0.0239, 0.9605, 0.6874], ["Ga", 0.5526, 0.7227, 0.7711], ["O", 0.5021, 0.3518, 0.738], ["Ga", 0.9815, 0.6203, 0.7336], ["O", 0.9221, 0.204, 0.7108], ["O", 0.5612, 0.2384, 0.2545], ["N", 0.2354, 0.9093, 0.6047], ["O", 0.693, 0.2633, 0.4763], ["O", 0.7537, 0.1052, 0.2831], ["Ga", 0.9458, 0.8562, 0.3043], ["O", 0.7106, 0.7505, 0.5272], ["Ga", 0.4864, 0.8058, 0.4811], ["Ga", 0.5719, 0.9868, 0.8991], ["O", 0.2349, 0.6229, 0.582], ["O", 0.8002, 0.9599, 0.6388], ["O", 0.4752, 0.5709, 0.2262], ["Ga", 0.5819, 0.5846, 0.4888], ["Ga", 0.1751, 0.2576, 0.3249], ["O", 0.417, 0.386, 0.4531], ["O", 0.0165, 0.3453, 0.616], ["O", 0.3855, 0.6645, 0.8006], ["O", 0.6522, 0.9784, 0.4732], ["Ga", 0.4649, 0.2658, 0.4959], ["O", 0.3926, 0.2021, 0.6467], ["O", 0.1936, 0.5088, 0.4285], ["Ga", 0.5054, 0.2135, 0.7027], ["Ga", 0.6205, 0.0924, 0.5195], ["Ga", 0.3161, 0.6051, 0.3709], ["Ga", 0.1563, 0.2065, 0.8173], ["Ga", 0.2972, 0.5043, 0.5518], ["O", 0.0018, 0.6151, 0.6602], ["Ga", 0.9787, 0.1055, 0.664], ["O", 0.8817, 0.7415, 0.3684], ["Ga", 0.359, 0.7505, 0.8536], ["O", 0.4707, 0.2233, 0.8584], ["N", 0.04, 0.783, 0.7763], ["Ga", 0.8334, 0.5869, 0.4078], ["O", 0.0354, 0.3085, 0.3214], ["Ga", 0.5026, 0.4285, 0.3851], ["Ga", 0.3703, 0.0896, 0.5894], ["O", 0.6102, 0.6322, 0.4159], ["O", 0.5758, 0.0674, 0.6515], ["O", 0.4386, 0.6272, 0.5061], ["O", 0.4156, 0.7786, 0.414], ["Ga", 0.0094, 0.4526, 0.3464], ["O", 0.8766, 0.9145, 0.4342], ["O", 0.1011, 0.1105, 0.6029], ["O", 0.1387, 0.1677, 0.4392], ["O", 0.6956, 0.6028, 0.6468], ["O", 0.7893, 0.5679, 0.7493], ["Ga", 0.8268, 0.6847, 0.807], ["O", 0.3809, 0.9263, 0.3297], ["N", 0.1841, 0.9254, 0.392], ["Ga", 0.3899, 0.0715, 0.3796], ["O", 0.5443, 0.1835, 0.5602], ["Ga", 0.1255, 0.1428, 0.5202], ["O", 0.2324, 0.5487, 0.6862], ["Ga", 0.1004, 0.5279, 0.6342], ["O", 0.4498, 0.9009, 0.5333], ["O", 0.4328, 0.0617, 0.7483], ["Ga", 0.9721, 0.2873, 0.5459], ["Ga", 0.9001, 0.7957, 0.5142], ["Ga", 0.8765, 0.1158, 0.3419], ["Ga", 0.0761, 0.9217, 0.6201], ["O", 0.7054, 0.9414, 0.367], ["O", 0.8995, 0.6768, 0.8704], ["O", 0.6411, 0.1797, 0.9017], ["O", 0.8176, 0.3603, 0.3341], ["O", 0.2089, 0.2007, 0.8844], ["Ga", 0.6685, 0.2139, 0.3002], ["O", 0.514, 0.6002, 0.7176], ["Ga", 0.5624, 0.0148, 0.7693], ["O", 0.1668, 0.2544, 0.6904], ["O", 0.9621, 0.4412, 0.5123], ["Ga", 0.626, 0.5163, 0.7107], ["N", 0.0166, 0.0547, 0.333], ["Ga", 0.2707, 0.2684, 0.6321], ["O", 0.0834, 0.9464, 0.5015], ["N", 0.282, 0.2797, 0.2602], ["Ga", 0.7841, 0.4396, 0.5144], ["Ga", 0.8394, 0.0555, 0.4564], ["Ga", 0.4111, 0.598, 0.661], ["O", 0.8688, 0.6292, 0.48], ["O", 0.7089, 0.3162, 0.6849], ["N", 0.1667, 0.3439, 0.5186], ["O", 0.3994, 0.0898, 0.4574], ["O", 0.223, 0.9411, 0.8684], ["O", 0.4612, 0.9549, 0.8325], ["Ga", 0.2172, 0.9208, 0.4646], ["O", 0.164, 0.6492, 0.8535], ["O", 0.4679, 0.7092, 0.3242], ["N", 0.9965, 0.4623, 0.7542], ["Ga", 0.7374, 0.2788, 0.4055], ["O", 0.7546, 0.7916, 0.2956], ["O", 0.5906, 0.1285, 0.3671], ["Ga", 0.076, 0.4685, 0.8215], ["Ga", 0.7418, 0.795, 0.3814], ["O", 0.6003, 0.8964, 0.7334], ["O", 0.3675, 0.4569, 0.6112], ["O", 0.6694, 0.418, 0.4028], ["O", 0.9838, 0.0399, 0.8007], ["Ga", 0.8289, 0.2977, 0.7316], ["Ga", 0.7298, 0.775, 0.6052], ["Ga", 0.7929, 0.2228, 0.8567], ["O", 0.9638, 0.3538, 0.8727], ["O", 0.3139, 0.192, 0.5428], ["Ga", 0.0836, 0.5649, 0.4647], ["O", 0.9348, 0.1041, 0.5182], ["O", 0.3057, 0.418, 0.3665], ["Ga", 0.8116, 0.9413, 0.829], ["O", 0.72, 0.1875, 0.7883], ["O", 0.1626, 0.3663, 0.7944], ["N", 0.9108, 0.7801, 0.5892], ["Ga", 0.2696, 0.7981, 0.5608], ["Ga", 0.4608, 0.3062, 0.2853], ["O", 0.7923, 0.4333, 0.5875], ["O", 0.2357, 0.1142, 0.782], ["O", 0.5452, 0.759, 0.6263], ["O", 0.0768, 0.8185, 0.281], ["O", 0.6107, 0.4446, 0.5169], ["O", 0.1716, 0.6257, 0.3341], ["Ga", 0.8508, 0.6011, 0.6195], ["O", 0.9632, 0.5232, 0.4073], ["Ga", 0.231, 0.3625, 0.4462], ["Ga", 0.6279, 0.9371, 0.659], ["O", 0.7522, 0.0337, 0.871], ["O", 0.5594, 0.4861, 0.3142], ["Ga", 0.0613, 0.0035, 0.4006], ["Ga", 0.6994, 0.243, 0.6148], ["Ga", 0.5729, 0.6481, 0.2861], ["O", 0.866, 0.1972, 0.4077], ["Ga", 0.079, 0.7588, 0.8479], ["Ga", 0.5195, 0.8902, 0.3558], ["Ga", 0.3618, 0.0729, 0.8155], ["H", 0.4338, 0.6252, 0.2142], ["H", 0.7963, 0.1216, 0.2488], ["H", 0.2294, 0.1962, 0.2357], ["H", 0.3057, 0.3695, 0.2399], ["H", 0.1913, 0.9967, 0.8878], ["H", 0.4091, 0.2477, 0.8775], ["H", 0.1899, 0.2549, 0.9094], ["H", 0.5648, 0.2063, 0.8858]]}, "definitions": "The barrier for holes is the channel's valence edge less the insulator's, and that for electrons is the insulator's conduction edge less the channel's. By our own rule, the glass's valence edge passes over one filled level for every 20 anions, which in oxides usually puts it 0.2 to 0.7 eV under the highest, and with nitrogen can put it further. Its conduction edge passes over up to as many empty levels that are spread over fewer than ten atoms.", "run_times": ["r²SCAN and HSE06 on the channel in our DFT code, 2 runs (3 to 12 atoms): 22 to 28 s each on 16 vCPUs (AMD EPYC, Intel Xeon).", "melt, quench and vibrations of the glass with PET-MAD, 6 runs (124 atoms): 2,705 to 3,780 s each on 4 vCPUs (AMD EPYC).", "r²SCAN relaxation of the glass in our DFT code, 6 runs (124 atoms): 162 to 2,187 s each on 16 vCPUs (AMD EPYC, Intel Xeon).", "levels of the glass in our DFT code, once with HSE06 and twice with dielectric-dependent PBE0, 6 runs (124 atoms): 413 to 1,172 s each on 16 vCPUs (AMD EPYC, Intel Xeon).", "melt and quench of the film with PET-MAD, 16 runs (150 atoms): 1,989 to 5,674 s each on 4 vCPUs (AMD EPYC).", "relaxation of the sheet on the film with PET-MAD and D3, 16 runs (186 atoms): 515 to 1,269 s each on 4 vCPUs (AMD EPYC).", "r²SCAN+rVV10 relaxation of the stack in our DFT code, 16 runs (186 atoms): 65 to 136 s each on 16 vCPUs (AMD EPYC, Intel Xeon)."]}